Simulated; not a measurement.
{"formula": "LaCuP2", "space_group": "Fmm2", "property": "Bader charges", "method": {"name": "r²SCAN, with Bader's analysis of the density", "program": "our DFT code", "known_error": "In our tests on over 100 crystals, our DFT code's and VASP's mean charges of an element differed by 0.01 e in the median, and by about 0.3 e at most, in perchlorates, where our DFT code's match a calculation with all the electrons."}, "notes": ["Sites are numbered by element in the order of the structure's list, and are given only where an element's atoms differ by 0.05 e or more.", "A Bader charge is not an oxidation state: in a salt it's usually smaller, and in an alloy it also counts how the atoms share the space.", "Our own script averages the atoms' charges, and gives any maximum of the density on a bond between two like atoms of a non-metal or metalloid to those atoms.", "Electrons between the atoms, as in an electride, count as an atom's unless the density has a maximum there."], "structure": {"cell": {"a": 5.477, "b": 20.358, "c": 5.498}, "sites": [["La", "8c", 0, 0.1184, 0], ["Cu", "8b", 0.25, 0.25, 0.249], ["P", "8c", 0, 0.1814, 0.4994], ["P", "8d", 0.2038, 0, 0.2798]], "relaxed_in": "r²SCAN", "starting_structure": "a calculated one from the Alexandria database"}, "values": {"mean_charges_e": {"La": 1.62, "Cu": 0.2, "P": -0.91}, "charges_of_unlike_sites_e": {"P1": -1.19, "P2": -0.64}, "mean_basin_volumes_Å3": {"La": 20.6, "Cu": 12.1, "P": 21.9}}, "ground_state": {"method": "r²SCAN", "program": "our DFT code", "energy_above_hull_meV_per_atom": 11, "magnetic_order": "none"}, "notes_on_the_results": {"notes": ["The remaining notes are on the crystal's structure and ground state.", "The crystal lies 11 meV per atom above another structure of this formula, one built by analogy in space group Pnma."]}, "run_times": {"this_property": ["Our DFT code, r²SCAN single point with Bader charges (8 atoms, 675 k-points): 45 s on 4 vCPUs (AMD EPYC)."]}}